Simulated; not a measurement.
{"formula": "Gd2Ti2O5S2", "space_group": "I4/mmm", "property": "refractive index and optical absorption", "method": {"name": "r²SCAN by independent particles, moved to HSE06's gap, without excitons, local fields, phonons or spin–orbit coupling", "program": "dft", "known_error": "We have no test on magnets, and in our tests on 54 other crystals with direct gaps over 1.2 eV, it missed the refractive index measured below the gap by 3% on average."}, "notes": ["In a magnet one shift for all transitions is crude, and those within an ion's own shell, which colour many such crystals, are missing. r²SCAN misplaces the f levels of Gd, so the transitions from or to them are unreliable.", "The onsets share the error of HSE06's gap. In our tests on 150 semiconductors to which it gave 1 to 4 eV, HSE06 missed the measured gap by 0.3 eV on average, and was up to about 1 eV too narrow in ionic ones.", "The remaining notes are on the crystal's structure and ground state.", "The gap in r²SCAN is typically 20 to 30% too narrow, by our tests.", "r²SCAN can choose the wrong magnetic order, or give one to a crystal that really has none."], "caution": "Some of these results are doubtful; see the notes after them.", "values": {"refractive_index_at_long_wavelengths": 2.41, "electronic_permittivity": 5.8, "refractive_index_at_589_nm": 2.54, "refractive_index_at_589_nm_by_polarisation": {"across c": 2.53, "along c": 2.56}, "birefringence_at_long_wavelengths": 0.025, "birefringence_at_589_nm": 0.036, "abbe_number": null, "onset_of_direct_absorption_at_1_per_μm_eV": 2.8, "onset_above_band_gap_eV": 0.83, "onset_of_direct_absorption_at_10_per_μm_eV": 3.65, "direct_absorption_at_589_nm_per_μm": 0.0076, "efficiency_of_an_ideal_solar_cell_0.5_μm_thick_by_direct_absorption_percent": 5.5}, "structure": {"cell": {"a": 3.795, "c": 23.057}, "sites": [["Gd", "4e", 0, 0, 0.3339], ["Ti", "4e", 0, 0, 0.0779], ["O", "2a", 0, 0, 0], ["O", "8g", 0, 0.5, 0.098], ["S", "4e", 0, 0, 0.2041]], "relaxed_in": "r²SCAN", "starting_structure": "a calculated one, made by putting other elements into a structure from the Materials Project or the Crystallography Open Database and relaxing it with the learned potential PET-OMat"}, "ground_state": {"method": "r²SCAN", "program": "dft", "energy_above_hull_meV_per_atom": 0, "magnetic_order": "antiferromagnetic"}, "notes_on_the_results": {"notes": ["Every transition is moved up by 0.81 eV, which makes the least direct gap 1.98 eV, as in HSE06. That is also its band gap.", "The transition across r²SCAN's least direct gap is forbidden or nearly so: its Kane energy 2|p|²/m is under 0.01 eV. The first transition at that point whose mean Kane energy is 1 eV or more lies 1.88 eV higher.", "Direct absorption that is under 1 per μm, but can still matter in a thick piece, begins at the least direct gap of 1.98 eV.", "The polarisations' onsets lie close together: their spread, from where one reaches 1 per μm to where all do, is 0.03 eV.", "Up to 9 eV, the mean ε₂, smoothed by 0.1 eV, has peaks of 6.4 at 5.3 eV, 7.2 at 6.1 eV and 7.7 at 7.7 eV.", "Light of 589 nm lies above the direct gap, so the index there is the real part of a complex one, which we haven't tested and which can change fast with the wavelength. The mean index rises by 0.1180 from 656 to 486 nm, for an Abbe number of 13.0, which doesn't count, since the crystal absorbs at or near those wavelengths.", "Sunlight (AM1.5G) offers 15.1 mA/cm² above the band gap of 1.98 eV, of which a film 500 nm thick on a mirror, with no reflection at its front, absorbs 3.6. With only the radiative loss of a perfect absorber with that gap, a film's efficiency would be 5.5%."]}, "run_times": {"this_property": ["HSE06 single point with band energies (22 atoms, 36 k-points, bands at 4 k-points, spin-polarised): 1.7 min on 16 vCPUs (AMD EPYC).", "r²SCAN single point with independent-particle optics (22 atoms, 196 k-points, 240 bands, k·p interpolation between the k-points, spin-polarised): 2.6 min on 16 vCPUs (AMD EPYC).", "r²SCAN single point with independent-particle optics (22 atoms, 196 k-points, 1 k-point for the optics, 97 empty bands, spin-polarised): 58 s on 16 vCPUs (AMD EPYC).", "Together these used 85 vCPU-minutes."]}}